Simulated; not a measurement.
{"material": "amorphous Zr₅₈Ba₃₃Si₉ oxide", "family": "amorphous high-κ oxides", "design": {"base": "Zr", "second": "Si", "second_percent": 9, "third": "Ba", "third_percent": 33, "fourth": null, "fourth_percent": 0, "nitrogen": 0}, "nominal_atomic_percent": {"Ba": 12.36, "O": 62.55, "Si": 3.37, "Zr": 21.72}, "method": "One cell of this glass, which learned potentials quenched from the melt and DFT then relaxed. One cell's values scatter about the glass's. Springs kept the hot anions from pairing. So fast a quench leaves more disorder than a real glass has, and the composition may really crystallise or unmix. VASP then calculated the cells in r²SCAN+rVV10 at one k-point, without spin. A cell counts as relaxed if no force is over 0.15 eV/Å. A learned potential proposes how the ions follow a strain or a field, and directions in which it slides are pinned. That can leave one cell's modulus a fifth too high. The moduli are Voigt's averages, an upper bound. Neighbours are counted within 1.32 times the cation's usual distance to its three nearest anions, and their means are over the cations. The mean bond length averages each kind of bond's median. The formation energy is from the elements' crystals and molecules, whose runs had their own cutoff and k-meshes, with no correction. The electrons' responses are plain r²SCAN's. The spectrum is of independent electrons on a finer mesh, with the empty bands raised by HSE06's shift. Tauc's line is fitted where α is 30,000 to 200,000 per cm, and no gap is given where it ends well below the cells' lowest transitions. The index is at 633 nm, from ε∞ in a finite field, with that spectrum's dispersion.", "check_against_measurements": {"summary": "Against measurements on dense films and bulk glasses of oxides and oxynitrides, this method's mean error, and its root-mean-square error in a change, were: density 1% low and 5% (45 cases); Young's modulus 18% low and 21% (29 cases); index 1% high and 3% (34 cases); dielectric constant κ 3% low and 37% (76 cases); Tauc gap 13% low and 23% (31 cases, and 1 with no value). Over amorphous materials of all sorts, they were 1% high and 2% for 50 bond lengths, and 1% high and 13% for 53 coordination numbers. No formation energy or thermal conductivity was compared.", "properties": {"density": {"bar": "met", "least_change_taken_as_resolved": "12%"}, "Young's modulus": {"bar": "missed, with an error in a change of 21% (23% among films), against a bar of 11% and 64% for predicting no change", "least_change_taken_as_resolved": "26%"}, "refractive index": {"bar": "missed, with an error in a change of 4.1% among films, against a bar of 3.5% and 19% for predicting no change", "least_change_taken_as_resolved": "7%"}, "dielectric constant κ": {"bar": "missed, with an error in a change of 37% (45% among films), against a bar of 15% and 90% for predicting no change", "least_change_taken_as_resolved": "57%"}, "Tauc gap": {"bar": "missed, with an error in a change of 23%, against a bar of 9% and 39% for predicting no change", "least_change_taken_as_resolved": "26%"}, "mean bond length": {"bar": "missed, with an error in a change of 2.7% among films, against a bar of 2% and 22% for predicting no change", "least_change_taken_as_resolved": "4%"}, "mean coordination number": {"bar": "missed, with an error in a change of 13% (15% among films), against a bar of 10% and 69% for predicting no change", "least_change_taken_as_resolved": "17%"}}}, "known_limit": "In the comparison with measurements, five of nine films with much La or Zr had a calculated κ of 1.6 to 1.8 times the measured one, though two of LaLuO₃ had a third too little. So a rise in κ that comes from adding either may not be real.", "atoms_in_the_cell": {"Ba": 12, "O": 62, "Si": 4, "Zr": 21}, "density_g_per_cm3": 5.224, "youngs_modulus_gpa": 89.942, "mean_coordination": 6.486, "mean_bond_length_angstrom": 2.345, "formation_energy_ev_per_atom": -3.507, "bulk_modulus_gpa": 74.023, "shear_modulus_gpa": 34.66, "failures": [], "structure_from_the_learned_potential": {"cubic_cell_side_angstrom": 11.446, "positions_angstrom": {"Ba": [[6.577, 9.676, 3.377], [3.294, 7.454, 5.107], [3.293, 0.357, 3.747], [7.166, 1.346, 6.456], [8.639, 4.873, 8.158], [6.365, 5.696, 4.108], [10.167, 10.025, 4.298], [5.778, 11.132, 11.196], [11.323, 6.273, 5.431], [11.375, 0.306, 9.162], [0.093, 2.226, 5.835], [1.177, 8.076, 1.912]], "O": [[5.76, 3.818, 8.216], [3.001, 2.238, 1.977], [2.553, 10.852, 5.991], [10.703, 7.631, 3.377], [3.477, 1.247, 8.268], [3.636, 10.263, 9.767], [11.382, 3.937, 3.779], [1.911, 5.885, 3.532], [10.391, 9.436, 10.018], [4.415, 4.835, 5.869], [7.31, 6.371, 1.38], [9.444, 7.326, 8.715], [9.521, 4.669, 1.299], [8.653, 8.83, 2.19], [1.718, 9.713, 7.995], [3.625, 7.235, 1.112], [11.363, 11.036, 6.543], [5.856, 8.084, 5.132], [6.416, 6.533, 7.262], [7.848, 0.287, 4.158], [4.054, 8.494, 7.541], [5.66, 8.784, 0.9], [1.572, 9.007, 10.607], [0.952, 8.778, 5.492], [5.295, 4.583, 0.634], [5.566, 0.975, 2.371], [10.642, 7.346, 0.574], [7.286, 3.453, 2.745], [3.284, 9.968, 0.889], [8.255, 8.323, 11.012], [2.469, 3.146, 4.794], [2.871, 6.011, 7.827], [7.147, 5.617, 10.271], [1.795, 0.346, 11.159], [9.631, 1.901, 2.643], [4.909, 2.183, 5.354], [1.927, 6.428, 10.399], [10.14, 1.544, 11.241], [9.162, 1.769, 8.382], [9.011, 3.297, 5.4], [4.414, 3.977, 3.39], [0.747, 7.19, 8.333], [2.404, 4.458, 0.944], [4.601, 6.738, 9.8], [5.464, 10.652, 6.841], [0.837, 3.046, 10.025], [10.919, 10.46, 1.458], [8.05, 9.444, 7.029], [4.001, 8.99, 3.072], [6.369, 1.329, 9.248], [0.551, 2.816, 1.246], [10.936, 5.266, 9.977], [6.957, 2.372, 0.455], [0.654, 0.628, 3.494], [7.994, 11.256, 1.249], [0.325, 4.364, 7.289], [8.362, 10.919, 10.12], [6.549, 8.65, 9.19], [3.269, 4.01, 9.794], [4.272, 1.993, 11.203], [8.742, 3.611, 10.432], [8.885, 5.781, 3.828]], "Si": [[4.083, 3.488, 4.972], [1.182, 10.039, 6.462], [2.481, 10.311, 10.929], [4.169, 8.696, 1.51]], "Zr": [[1.818, 4.025, 2.986], [11.207, 0.99, 1.826], [7.484, 4.449, 0.486], [6.545, 7.366, 10.913], [9.336, 3.831, 3.57], [9.33, 6.921, 2.096], [9.251, 9.87, 0.487], [4.878, 5.546, 7.907], [2.285, 2.551, 11.422], [4.714, 2.433, 9.217], [4.983, 2.807, 1.699], [7.631, 1.33, 2.5], [3.601, 5.624, 11.286], [10.609, 3.636, 11.241], [2.585, 7.868, 8.914], [8.537, 9.135, 8.957], [3.711, 10.759, 7.689], [6.153, 8.651, 6.999], [1.281, 4.902, 8.861], [8.3, 1.564, 10.088], [11.008, 7.444, 9.99]]}}, "structure_relaxed_by_dft": {"cubic_cell_side_angstrom": 11.406, "positions_angstrom": {"Ba": [[6.522, 9.683, 3.373], [3.286, 7.393, 5.126], [3.276, 0.341, 3.741], [7.123, 1.4, 6.44], [8.676, 4.844, 8.088], [6.202, 5.766, 3.803], [10.016, 9.974, 4.403], [5.771, 11.06, 11.149], [11.259, 6.272, 5.468], [11.337, 0.321, 9.12], [0.058, 2.211, 5.812], [1.138, 8.166, 2.053]], "O": [[5.788, 3.759, 8.136], [2.971, 2.175, 1.963], [2.533, 10.859, 5.982], [10.597, 7.605, 3.421], [3.457, 1.223, 8.261], [3.631, 10.163, 9.725], [11.297, 3.975, 3.779], [1.888, 5.881, 3.508], [10.394, 9.42, 9.997], [4.439, 4.819, 5.83], [7.277, 6.36, 1.318], [9.488, 7.305, 8.697], [9.477, 4.67, 1.307], [8.581, 8.801, 2.184], [1.733, 9.651, 7.954], [3.55, 7.187, 1.152], [11.297, 10.972, 6.545], [5.843, 8.035, 5.096], [6.435, 6.524, 7.277], [7.824, 0.31, 4.161], [4.083, 8.48, 7.494], [5.62, 8.712, 0.893], [1.552, 8.935, 10.571], [0.967, 8.765, 5.427], [5.281, 4.568, 0.65], [5.545, 0.949, 2.357], [10.627, 7.388, 0.61], [7.221, 3.449, 2.713], [3.26, 9.924, 0.891], [8.246, 8.297, 10.952], [2.423, 3.168, 4.804], [2.904, 5.991, 7.784], [7.083, 5.576, 10.188], [1.793, 0.322, 11.089], [9.582, 1.934, 2.674], [4.843, 2.139, 5.324], [1.927, 6.395, 10.359], [10.107, 1.543, 11.234], [9.144, 1.785, 8.352], [8.966, 3.311, 5.428], [4.345, 3.938, 3.361], [0.788, 7.134, 8.284], [2.415, 4.4, 0.932], [4.587, 6.745, 9.784], [5.481, 10.622, 6.773], [0.838, 3.024, 9.989], [10.908, 10.423, 1.472], [8.112, 9.362, 6.945], [3.974, 8.953, 3.084], [6.35, 1.291, 9.218], [0.549, 2.803, 1.268], [10.94, 5.269, 9.986], [6.946, 2.352, 0.425], [0.619, 0.624, 3.547], [7.982, 11.226, 1.245], [0.291, 4.351, 7.277], [8.377, 10.884, 10.083], [6.557, 8.659, 9.13], [3.29, 4.005, 9.733], [4.275, 1.974, 11.163], [8.732, 3.612, 10.382], [8.739, 5.787, 3.809]], "Si": [[4.048, 3.471, 4.956], [1.181, 10.006, 6.434], [2.467, 10.243, 10.881], [4.132, 8.642, 1.517]], "Zr": [[1.784, 4.018, 2.978], [11.143, 0.993, 1.868], [7.456, 4.432, 0.452], [6.521, 7.347, 10.825], [9.255, 3.862, 3.593], [9.281, 6.903, 2.083], [9.245, 9.825, 0.486], [4.913, 5.5, 7.866], [2.274, 2.489, 11.382], [4.71, 2.419, 9.174], [4.953, 2.773, 1.683], [7.606, 1.335, 2.485], [3.58, 5.601, 11.262], [10.584, 3.639, 11.221], [2.635, 7.829, 8.874], [8.569, 9.092, 8.91], [3.724, 10.706, 7.645], [6.184, 8.624, 6.95], [1.299, 4.884, 8.828], [8.276, 1.558, 10.062], [11.07, 7.444, 9.992]]}}, "run_times": ["melt and quench on the learned potential PET-MAD-S 1.6 (with VASP's single points, to correct its pressure), 6 runs (99 to 101 atoms): 4,994 to 6,849 s each on 4 vCPUs (AMD EPYC, Intel Xeon).", "r²SCAN+rVV10 relaxation in VASP, 6 runs (99 to 101 atoms): 381 to 2,844 s each on 16 vCPUs (AMD EPYC, Intel Xeon).", "r²SCAN response to a field in VASP, 4 runs (99 to 101 atoms): 1,507 to 3,226 s each on 16 vCPUs (AMD EPYC, Intel Xeon).", "r²SCAN+rVV10 force constants in VASP, 4 runs (99 to 101 atoms): 611 to 1,458 s each on 16 vCPUs (AMD EPYC, Intel Xeon).", "r²SCAN+rVV10 elastic constants in VASP, 6 runs (99 to 101 atoms): 528 to 1,787 s each on 16 vCPUs (AMD EPYC, Intel Xeon).", "HSE06 levels in VASP, 4 runs (99 to 101 atoms): 165 to 511 s each on 16 vCPUs (AMD EPYC).", "r²SCAN optical spectrum in VASP, 4 runs (99 to 101 atoms): 870 to 1,232 s each on 16 vCPUs (Intel Xeon)."]}